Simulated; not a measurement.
{"formula": "Rb2NaAl6F21", "space_group": "C2", "property": "point defect", "of": {"defect": "Rb on Na's site"}, "method": {"name": "DD-RSH-CAM supercell at one k-point, with the atoms held where r²SCAN left them after a search in PBEsol, and corrected for its size", "program": "VASP 6.6.1, with our DFT code for the band gap and the permittivities, and pydefect 0.10.1 for the correction"}, "notes": ["VASP then ran DD-RSH-CAM on four of the defect's structures and on the perfect cell, with the atoms held. Those are the states that were stable in r²SCAN or might become so, and the hybrid hasn't tested any other charge. The valence-band top is the perfect cell's highest level, moved by r²SCAN's step from its k-point to the true top, and the gap of 14.6 eV is DD-RSH-CAM's by our DFT code. DD-RSH-CAM's share of exact exchange falls from 100% at short range to 54% at long range, which is the inverse of the crystal's electronic permittivity, and is half way between at 0.3 Å.", "An electron that might trap itself beside it wasn't sought. This Rb has no valence electron left to give once the defect's charge is 0, so at +2 the further holes are on the host's atoms. Only the nearest neighbours are listed, so longer bonds may be left out.", "The remaining notes are on the crystal's structure and ground state.", "The gap of a halide in r²SCAN is typically 25 to 35% too narrow, by our tests."], "caution": "Some of these results are doubtful; see the notes after them.", "values": {"host_band_gap_eV": 14.58, "stable_charges": [2, 1, 0], "transition_levels": [{"charges": "+2/+1", "above_valence_band_eV": 3.24, "below_conduction_band_eV": 11.34}, {"charges": "+1/0", "above_valence_band_eV": 3.64, "below_conduction_band_eV": 10.94}]}, "structure": {"cell": {"a": 12.044, "b": 6.976, "c": 10.148, "beta": 113.19}, "sites": [["Rb", "4c", 0.1369, 0, 0.9066], ["Na", "2a", 0, 0.4787, 0], ["Al", "4c", 0.0635, 0.4653, 0.6909], ["Al", "4c", 0.1867, 0.7162, 0.3069], ["Al", "4c", 0.1867, 0.2156, 0.3099], ["F", "2b", 0, 0.5127, 0.5], ["F", "4c", 0.0347, 0.6492, 0.2863], ["F", "4c", 0.0525, 0.2841, 0.3395], ["F", "4c", 0.1076, 0.224, 0.1252], ["F", "4c", 0.1231, 0.4226, 0.8757], ["F", "4c", 0.1454, 0.9649, 0.3118], ["F", "4c", 0.1401, 0.7172, 0.12], ["F", "4c", 0.1603, 0.2835, 0.6642], ["F", "4c", 0.1754, 0.6498, 0.7119], ["F", "4c", 0.2305, 0.7047, 0.4989], ["F", "4c", 0.2308, 0.4658, 0.3133]], "relaxed_in": "r²SCAN", "starting_structure": "a calculated one from the Open Quantum Materials Database"}, "ground_state": {"method": "r²SCAN", "program": "our DFT code", "energy_above_hull_meV_per_atom": 1, "magnetic_order": "none"}, "notes_on_the_results": {"notes": ["By its imaginary polar vibration the perfect crystal would distort at 0 K, and these numbers are for the undistorted form.", "Charges from +2 to −2 were calculated, in a supercell of 90 atoms whose images lie 10.1 Å apart. There, at one mean-value k-point, away from Γ, VASP relaxed 17 defect structures with PBEsol, and then, with r²SCAN, the best at each charge that the defect held. A relaxation stops, often at its first step in the second functional, once it is predicted to gain under 4 meV more in the first or 8 meV in the second, and that gain is counted. One that runs out of steps may have up to 50 meV left. The size correction (after Kumagai and Oba) uses a static permittivity taken as 4.8 to 11.7 by axis. In our DFT code's perturbation theory with r²SCAN a polar vibration is imaginary, at 25i cm⁻¹, so the crystal has no static permittivity of its own, and that vibration is taken as real and very soft.", "As the Fermi level rises through the gap, the defect's charge goes from +2 to +1, then 0. (+2/+1) lies 3.24 eV above the valence-band top and 11.34 eV below the conduction-band bottom. (+1/0) lies 3.64 eV above the valence-band top and 10.94 eV below the conduction-band bottom. No negative state was found to be stable in the gap.", "Counting from the valence-band top, the study from r²SCAN's energies, in HSE06's gap of 9.6 eV, has (+1/0) at 2.16 eV. That puts (+1/0) 7.41 eV below HSE06's conduction-band bottom. That study's energy at a charge of +1 isn't plain r²SCAN's, whose self-interaction tends to spread a carrier. The trapped hole's energy is taken from its orbital, as calculated in the same structure without that carrier.", "At a charge of 0, it has 10 F at 2.60 to 3.14 Å, where Na had 10 F at 2.27 to 3.30 Å. At a charge of +1, with one unpaired electron and 79% of the atoms' spin on one F, it has 10 F at 2.59 to 3.05 Å, where Na had 8 F at 2.27 to 3.01 Å. At a charge of +2, it has 10 F at 2.57 to 3.01 Å, where Na had 8 F at 2.27 to 3.01 Å, and 2 F atoms have moved 1.3 to 1.4 Å off their sites, and two F have formed a bond of 1.46 Å.", "At a charge of +2, DD-RSH-CAM leaves a force of 5.0 eV/Å, net of any in the perfect cell, on an atom, so that state might gain up to some tenths of an eV by relaxing. With self-interaction taken out, the study in r²SCAN traps a hole 2.16 eV from the valence-band top, at a charge of +1. Methods can differ by half an eV or more on such a carrier, even on one structure.", "In the study in r²SCAN, the last hole at a charge of +2 is bound hardly more deeply, if at all, than one that traps itself in the perfect crystal, which gains 1.97 eV with its self-interaction avoided. So it may belong or pass to the host, and that charge may not be stable. In our tests on seven alkali halides, DD-RSH-CAM's gap was within 0.45 eV of the measured one in five, and 0.8 and 1.3 eV too wide in the two fluorides. So this gap may be too wide, and levels may lie nearer one edge or both than is given."], "on_the_method": {"known_error": "This sort of defect wasn't checked systematically, but donors' levels deeper than 0.1 eV were 0.4 eV from measured ones on average, and anion vacancies' 0.2 eV."}}, "run_times": {"this_property": ["Our DFT code, r²SCAN DFPT permittivity and Born charges with their ground state (30 atoms, 24 k-points, further k-points of its own for the field's response): 18 s on 16 vCPUs (Intel Xeon).", "Our DFT code, RPA@r²SCAN dielectric matrix at one q-point with its ground state (30 atoms, 3 k-points, 1,635 empty bands, 150 eV screening cutoff): 2.2 min on 16 vCPUs (Intel Xeon).", "Our DFT code, DD-RSH-CAM single point (30 atoms, 15 k-points): 2.0 min on 16 vCPUs (Intel Xeon).", "Our DFT code, DD-RSH-CAM's screened stand-in single point with band energies (30 atoms, 15 k-points, bands at 1 k-point): 1.9 min on 16 vCPUs (Intel Xeon).", "Our DFT code, r²SCAN single point (30 atoms, 24 k-points): 16 s on 4 vCPUs (Intel Xeon).", "Our DFT code, HSE06 single point with band energies (30 atoms, 15 k-points, bands at 1 k-point): 95 s on 16 vCPUs (Intel Xeon).", "Our DFT code, r²SCAN single point with band energies (30 atoms, 63 k-points, bands at 4 k-points): 8 s on 16 vCPUs (AMD EPYC).", "Our DFT code, r²SCAN DFPT Γ-point phonons, permittivity and Born charges with their ground state (30 atoms, 24 k-points, further k-points of its own for the field's response): 1.7 min on 16 vCPUs (Intel Xeon).", "pydefect, finite-size charge corrections, 25 runs: 2 to 9 s each on 4 vCPUs, summing to 69 s.", "Its runs, timed or not, include those on the perfect crystal, and the semilocal search for the defect's structures."]}}